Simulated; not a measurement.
{"formula": "TiAu", "space_group": "P4/nmm", "property": "surface energy and work function", "of": {"face": "(1 0 1)", "termination": "Ti, with Au at 0.80 Å beneath it as cut"}, "method": {"name": "r²SCAN on a slab", "program": "dft", "known_error": "In our r²SCAN tests, work functions were 0.2 eV too low on average and up to 0.7 (37 faces of 16 crystals), and five elements' mean surface energies within 21% of measurement; compounds' are untested."}, "notes": ["The surface stress is rough: in our test on one face of a metal, it went from 0.8 to 1.9 N/m with the mesh and the thickness.", "The cut breaks 26.0 Ti–Au (2.72 to 3.06 Å), 17.3 Ti–Ti (2.88 to 3.33 Å) and 8.7 Au–Au (2.90 Å) bonds per nm², for the two new faces together.", "The slab is bare and stoichiometric. A learned potential (PET-OMat) chose its cut and starting positions, from which r²SCAN relaxed it. A reconstruction may have been missed, and no other thickness was tried.", "The values leave out spin–orbit coupling.", "The remaining notes are on the crystal's structure and ground state.", "A real form can lie above another if it is made at high pressure or temperature. DFT can also misrank two forms, as r²SCAN puts rutile above anatase, and hcp Co above bcc."], "caution": "The crystal's structure or ground state is in some doubt; see the notes after the results.", "values": {"surface_energy_J_per_m2": 1.98, "work_function_eV": 3.6, "tensile_surface_stress_averaged_over_directions_N_per_m": 2.0, "outer_atoms_move_out_from_slab_middle_A": {"Ti": -0.32}}, "structure": {"origin_choice": 2, "cell": {"a": 3.326, "c": 6.085}, "sites": [["Ti", "2c", 0.25, 0.25, 0.136], ["Au", "2c", 0.25, 0.25, 0.6395]], "relaxed_in": "r²SCAN", "starting_structure": "a calculated one from the Materials Project", "slab": {"atoms": 20, "thickness_A": 14.6, "surface_cell": {"a": 3.33, "b": 6.93, "gamma": 90.0}}}, "ground_state": {"method": "r²SCAN", "program": "dft", "energy_above_hull_meV_per_atom": 6, "magnetic_order": "none"}, "notes_on_the_results": {"notes": ["The remaining notes are on the crystal's structure and ground state.", "The crystal lies 6 meV per atom above another structure of this formula, one from the Materials Project in space group Pmma."]}, "run_times": {"this_property": ["The learned potential PET-OMat, first guess at the structure, which DFT may not use (4 atoms): 5 s on 4 vCPUs (AMD EPYC).", "The learned potential PET-OMat, screening and relaxations of candidate slabs, 3 runs (at most 112 atoms): from 22 s (1 face) to 73 s (14 faces) on 16 vCPUs (Intel Xeon), summing to 2.1 min.", "r²SCAN relaxation in a fixed cell, 4 runs (cell with vacuum): from 8 s (12 atoms, 121 k-points, 4 steps) to 93 s (40 atoms, 33 k-points, 5 steps) on 16 vCPUs (AMD EPYC), summing to 2.6 min.", "r²SCAN single point, 5 runs: from 7 s (4 atoms, 3,179 k-points) to 27 s (4 atoms, 3,128 k-points) on 4 vCPUs (AMD EPYC), summing to 88 s.", "r²SCAN single point, 3 runs (cell with vacuum): from 26 s (20 atoms, 153 k-points) to 1.9 min (40 atoms, 85 k-points) on 16 vCPUs (AMD EPYC), summing to 2.8 min.", "Together these used 2.1 vCPU-hours.", "These runs were for 4 cuts of its faces together."]}}